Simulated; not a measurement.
{"film": "amorphous In–Ga–Zn oxide (In:Ga:Zn = 1:4:1)", "defect": "one added F", "series": "Added F atoms in amorphous In–Ga–Zn oxide (In:Ga:Zn = 1:4:1), from site to site", "method": "Plane-wave PAW DFT in our DFT code, at the one k-point (¼, ¼, ¼) and at the film's own fixed lattice. r²SCAN found the structures, with the middle of a smooth cutoff at 330 eV in the searches and then at 540 eV. HSE06, DD-PBE0 and HISS are single points at those structures, at 510 eV. DD-PBE0 has 1/ε∞ = 0.294 of exact exchange, by the film's calculated ε∞, and HISS is a double range-separated hybrid. An even number of electrons was relaxed without spin, and then tested for a lower magnetic state in r²SCAN, but not in the hybrids. \"HSE06, relaxed\" is no single point, but has each structure converged again in HSE06. At each charge DFT relaxed starting structures about the site. Where a first round of those gave a form of the wanted sort, with an even number of electrons, a learned potential proposed more. The lowest form of that sort was taken, which needn't be the lowest in the cell. Where hops were searched, it then settled, step by step, into any lower minimum that it reaches with its charge kept, either over less than 0.2 eV or, if that minimum is no hop away, by a way no higher than its lowest hop. The film wasn't annealed about it. Only the ion F⁻ was searched, between the film's atoms or in the place of an O that it pushes out. The first starts lay within about 3.5 Å of the chosen O, and were followed wherever they relaxed to. A formation energy has the Fermi level at the same method's conduction edge, counts F from ½F₂ at rest, and has Kumagai and Oba's correction for a charge's images. The edges are from a 2×2×2 mesh through Γ. Electrons that spread over more than a quarter of the atoms are the band's, and give no value. Atoms' charges and spins, lengths and harmonic wavenumbers are r²SCAN's, the last with all but the defect's own atoms held. A free energy adds the ideal gases, those atoms' modes and an O₂'s spin states, less the chosen O's three modes for each O of the film that those atoms include or replace, and no other change in the film's vibrations or edges. To see whether the glass itself had relaxed, each of r²SCAN's forms was undone and relaxed, which can miss a gain. A form one hop away wasn't, and may include one. It's the end of a hop that was recorded, and others may end lower. In, Ga and Zn count as bonded to O, F or N within 2.65, 2.35 and 2.5 Å, and to Cl within 0.35 more. Two anions are bonded within 2.1 Å, or 2.3 with Cl. A metal's count of O leaves out an added O₂. Its bond to O is broken or made if it passes that length by 0.15 Å on both sides. Coordinates are in Å from the middle of the defect's anions, or from the O that has most of a lone hole, as are a form's distances to the chosen site and to other forms. The film's change leaves out any atom that is added or taken out, with its bonds.", "film's_making": "The film is modelled by 8 cubic, periodic and stoichiometric cells of 174 atoms, with no surface and no hydrogen of their own. A learned potential cooled each from a melt, at 10 K/ps from 1,900 to 700 K, at no pressure. r²SCAN relaxed the cells to zero pressure, though a cube keeps a shear stress of about 1 GPa, and aged them: it put a vacancy (neutral, and +2) or a proton at each O, or a hydride beside each metal atom, relaxed, undid that and relaxed again, and kept any form that was over 0.04 eV lower with no O–O or metal–metal bond. A wider search can still find lower ones. A sputtered or ALD film isn't made so, and its structure may differ.", "known_errors": "At 30 sites of ten such defects in three compositions, r²SCAN's search was repeated with up to twice the starts and other random shakes. Of their 55 forms, 51 kept their energy within 0.05 eV. The other four differed by 0.3 to 0.5 eV (20 to 35% of r²SCAN's mean gap), two each way, so a search can miss a lower form. In cells four times as large, relaxed again in r²SCAN at the lower cutoff and with no new search, 55 formation energies moved by 0.13 eV, and 39 levels by 0.12 (root mean squares; both about 9% of that gap). Those of charged added O, of two holes and of two trapped electrons moved by up to 0.5. At the same structures, 16 r²SCAN levels differed in VASP by 0.04 eV, and 47 formation energies by 0.08 (root mean squares; 3 and 6% of that gap).", "lab_check": "No energy or level of this defect in an amorphous film was compared with a measurement, so those and their trends with composition are unchecked. In crystals, the enthalpies of making ZnF₂ and GaF₃ from their metals' oxides and F₂, with O₂ given off, were compared with measured ones, at 298 K and with r²SCAN's harmonic modes. HSE06's were 2.5% off (0.05 eV for each F; a root mean square), within our bar of 0.2 eV, r²SCAN's and DD-PBE0's 3%, and HISS's 6%. HSE06's gap of amorphous InGaZnO₄ is 21% under measured ones, and DD-PBE0's and HISS's are 8 to 9% over.", "cell": {"atoms": "In12 Ga48 Zn12 O102", "side_Å": 13.08, "film's_density_g/cm³": 5.53}, "site": "cell 6, site 131, an O that was chosen at random, apart from its cell's others", "cell's_gap_eV": {"r²SCAN": 1.68, "HSE06": 2.82, "DD-PBE0": 3.96, "HISS": 3.75, "HSE06, relaxed": 2.9}, "calculated_static_permittivity_in_the_correction": 11.9, "charges": [{"charge": "−1", "starting_structures": "45", "it_is": "a fluoride ion", "its_anions": [{"atom": "F", "its_metals_(and_how_many_O_each_has)": "Ga at 1.90 Å (4 O), In at 2.19 Å (5 O)", "Bader_charge_e": -0.78}], "from_the_chosen_site_Å": 5.46, "film's_change": {"furthest_move": "O by 2.99 Å", "move_over_0.5_Å": "3 O and 1 Ga", "bonds_broken": "1 In–O and 3 Ga–O", "bonds_made": "1 In–O and 4 Ga–O"}, "atoms_within_3.5_Å_xyz": "F 0.00 0.00 0.00; Ga 0.22 1.43 1.23; In 1.95 0.19 -0.98; O 1.57 2.05 0.01; O -0.80 0.33 2.49; Ga -0.80 -1.49 2.03; O 1.50 -2.06 -0.76; O -2.00 -1.81 0.68; O -1.10 2.66 0.94; O 0.91 -2.29 2.04; Zn -2.41 2.07 -0.37; O 1.55 1.32 2.51; O -1.77 1.57 -2.25; O 1.26 1.18 -2.79", "its_own_atoms'_wavenumbers_cm⁻¹": [440, 346, 160], "formation_energy_eV": {"r²SCAN": -3.83, "HSE06": -3.81, "DD-PBE0": -4.35, "HISS": -4.43, "HSE06, relaxed": -3.84}, "of_which_the_images'_correction_in_r²SCAN_eV": 0.1, "to_add_for_a_free_energy_eV": {"against": "1 bar of F₂", "100 °C": 0.33}}], "notes": ["At charge −1, this is the form into which it settled while its hops were searched, 0.17 eV under the first search's lowest in r²SCAN.", "At charge −1, the film doesn't go back once the defect is undone, but in r²SCAN stays 0.09 eV over where it began."], "note_on_the_runs": "A run of rough relaxations has up to four, with the time of all and the steps of the longest.", "run_times": ["rough r²SCAN relaxations of a search, in our DFT code, 15 runs (174 to 175 atoms): 77 to 1,580 s each on 4 vCPUs (AMD EPYC, AMD EPYC 9755, Intel Xeon).", "relaxations with a learned potential, and not DFT (175 atoms): 8 s on one shared H100.", "r²SCAN relaxation and single point, in our DFT code, 5 runs (174 to 175 atoms): 204 to 720 s each on 8 vCPUs (AMD EPYC, AMD EPYC 9755, Intel Xeon).", "single points in HSE06, DD-PBE0, HISS, with the search for lower states, in our DFT code, 2 runs (175 atoms): 43 to 48 s each on one H100.", "HSE06 relaxation and single point, in our DFT code, 2 runs (175 atoms): 31 to 34 s each on one H100.", "r²SCAN force constants by finite differences, in our DFT code, 3 runs (174 to 175 atoms): 273 to 447 s each on 8 vCPUs (Intel Xeon).", "the molecule F₂ in each method, with its modes, in our DFT code (2 atoms): 341 s on 8 vCPUs (Intel Xeon).", "single points in HSE06, DD-PBE0, HISS, with the search for lower states, in our DFT code (174 atoms): 970 s on 16 vCPUs (AMD EPYC).", "HSE06 relaxation and single point, in our DFT code (174 atoms): 1,206 s on 16 vCPUs (Intel Xeon).", "single points in r²SCAN, HSE06, DD-PBE0, HISS, with the search for lower states, in our DFT code (174 atoms): 3,591 s on 32 vCPUs (AMD EPYC).", "single points in HSE06, with the search for lower states, in our DFT code (174 atoms): 40 s on one H100."]}